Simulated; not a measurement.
{"formula": "Cu2Si", "space_group": "C2/m", "property": "electric field gradients and quadrupole couplings", "method": {"name": "r²SCAN", "program": "dft", "known_error": "In our tests on 74 crystals, 83 quadrupole couplings of various elements lay typically 10% from the measured ones, and within 25% four times in five, though small ones can be far off."}, "notes": ["The gradients are for atoms at rest. Vzz is the tensor's principal value of largest size. A coupling is the size of eQVzz/h, for the isotope's tabulated quadrupole moment Q (Stone, IAEA, INDC(NDS)-0833, 2021). A site's number counts its element's sites in the structure's order."], "caution": "Some of these results are doubtful; see the notes after them.", "values": {"sites": {"Cu1": {"Vzz_1e21_V_per_m2": 1.99, "asymmetry": 0.6, "Vzz_axis": "towards a neighbouring Si", "isotope": "63Cu", "quadrupole_coupling_size_MHz": 10.6, "highest_NQR_line_MHz": 5.61}, "Cu2": {"Vzz_1e21_V_per_m2": -0.82, "asymmetry": 0.68, "Vzz_axis": "along b (towards a neighbouring Cu)", "isotope": "63Cu", "quadrupole_coupling_size_MHz": 4.34, "highest_NQR_line_MHz": 2.33}, "Si": {"Vzz_1e21_V_per_m2": -2.57, "asymmetry": 0.23}}}, "structure": {"cell": {"a": 9.803, "b": 2.551, "c": 6.426, "beta": 114.29}, "sites": [["Cu", "4i", 0.0581, 0, 0.3097], ["Cu", "4i", 0.36, 0, 0.9691], ["Si", "4i", 0.3374, 0, 0.3353]], "relaxed_in": "r²SCAN", "starting_structure": "a calculated one from the Alexandria database"}, "ground_state": {"method": "r²SCAN", "program": "dft", "energy_above_hull_meV_per_atom": 117, "magnetic_order": "none"}, "notes_on_the_results": {"notes": ["At Cu2, a coarser mesh of k-points changes the gradient by 6%.", "By Löwdin's projections, Cu1's d orbitals hold 9.71 electrons, and dxy + dx²−y² − (dxz + dyz)/2 − dz² is 0.00, with z along the axis of Vzz; Cu2's d orbitals hold 9.75 electrons, and dxy + dx²−y² − (dxz + dyz)/2 − dz² is −0.02, with z along the axis of Vzz. These counts move charge from anions to cations, so they compare only between sites with like neighbours, and to about 0.03 electron. A positive imbalance makes Vzz more positive, but uneven p orbitals, which aren't counted, often outweigh it.", "At Si, a coarser mesh of k-points may change the gradient by up to a quarter, or by 0.04 × 10²¹ V/m² where it is small.", "The remaining notes are on the crystal's structure and ground state.", "Another structure of this formula, one from Alexandria in space group P-62m, lies 20 meV per atom below the crystal."]}, "run_times": {"this_property": ["r²SCAN single point with electric field gradients, 2 runs (6 atoms): 22 s (2,450 k-points) and 29 s (5,265 k-points) on 16 vCPUs (Intel Xeon).", "r²SCAN single point (6 atoms, 1,323 k-points): 83 s on 4 vCPUs (Intel Xeon).", "Together these used 19 vCPU-minutes."]}}